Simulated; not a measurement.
{"formula": "Co4PdPt5", "space_group": "P4/mmm", "property": "magnetic moments under pressure", "method": {"name": "r²SCAN, from cells of slightly less and more volume with the shape and atoms relaxed, at 0 K", "program": "dft", "known_error": "In our tests of r²SCAN on three strongly magnetic metals, the net moment's fall with pressure was within 12% of the measured one in two of them, but three times too small in YFe₂, and in 29 crystals whose d ln m/d ln V was 1 or more, another meta-GGA found no magnetic order in half, and typically differed by a factor of two in the rest."}, "notes": ["The values leave out spin–orbit coupling.", "The remaining notes are on the crystal's structure and ground state.", "r²SCAN puts the magnetic metals Cr, Fe and Co too low in energy beside many of their compounds, so one that has been made can seem unstable, most of all where that element is among its competing phases.", "r²SCAN can give a metal moments that are too large, or that the real one lacks, and can choose the wrong order."], "values": {"log_moment_slope_with_log_volume": 0.3, "hydrostatic_bulk_modulus_GPa": 229}, "structure": {"cell": {"a": 2.693, "c": 18.889}, "sites": [["Co", "2g", 0, 0, 0.2052], ["Co", "2g", 0, 0, 0.4019], ["Pd", "1a", 0, 0, 0], ["Pt", "1d", 0.5, 0.5, 0.5], ["Pt", "2h", 0.5, 0.5, 0.1107], ["Pt", "2h", 0.5, 0.5, 0.3043]], "relaxed_in": "r²SCAN", "starting_structure": "a calculated one from the Alexandria database"}, "ground_state": {"method": "r²SCAN", "program": "dft", "energy_above_hull_meV_per_atom": 1, "magnetic_order": "ferromagnetic"}, "notes_on_the_results": {"notes": ["With 2% less and more volume (steps of 0.02 in ln V), and the shape and atoms relaxed, in the same magnetic order, the pressure changes by +4.83 and −4.33 GPa, which is a bulk modulus of 229 GPa. Each 1% of volume changes a by 0.30% and c by 0.40%.", "The integral of the spin density's size, which is 1.18 μB per atom, changes by −0.62% when squeezed and by +0.57% when stretched, so d ln m/d ln V is 0.30. The net moment changes by −0.050 and +0.049 μB per formula unit."]}, "run_times": {"this_property": ["r²SCAN relaxation in a fixed cell, 5 runs (10 atoms, 676 k-points, spin-polarised): from 19 s (2 steps) to 60 s (3 steps) on 16 vCPUs, summing to 3.2 min."]}}